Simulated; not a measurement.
{"formula": "SrCuGe", "space_group": "P-6m2", "property": "Bader charges", "method": {"name": "r²SCAN, with Bader's analysis of the density", "program": "our DFT code", "known_error": "In our tests on over 100 crystals, our DFT code's and VASP's mean charges of an element differed by 0.01 e in the median, and by about 0.3 e at most, in perchlorates, where our DFT code's match a calculation with all the electrons."}, "notes": ["A Bader charge is not an oxidation state: in a salt it's usually smaller, and in an alloy it also counts how the atoms share the space.", "Our own script averages the atoms' charges, and gives any maximum of the density on a bond between two like atoms of a non-metal or metalloid to those atoms.", "Electrons between the atoms, as in an electride, count as an atom's unless the density has a maximum there."], "structure": {"cell": {"a": 4.173, "c": 4.64}, "sites": [["Sr", "1a", 0, 0, 0], ["Cu", "1d", "1/3", "2/3", 0.5], ["Ge", "1f", "2/3", "1/3", 0.5]], "relaxed_in": "r²SCAN", "starting_structure": "a calculated one from the Materials Project"}, "values": {"mean_charges_e": {"Sr": 1.39, "Cu": -0.45, "Ge": -0.94}, "mean_basin_volumes_Å3": {"Sr": 19.9, "Cu": 21.1, "Ge": 28.9}}, "ground_state": {"method": "r²SCAN", "program": "our DFT code", "energy_above_hull_meV_per_atom": 21, "magnetic_order": "none"}, "run_times": {"this_property": ["Our DFT code, r²SCAN single point with Bader charges (3 atoms, 3,840 k-points): 35 s on 4 vCPUs (Intel Xeon)."]}}